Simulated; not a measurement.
{"formula": "Y2MnS4", "space_group": "Cmc2_1", "property": "band gap and magnetic moments under pressure", "method": {"name": "r²SCAN, from cells of slightly less and more volume with the shape and atoms relaxed, at 0 K", "program": "dft", "known_error": "In our tests of r²SCAN on nine mostly stiff crystals without moments, the gap's dE/d ln V was on average 1.0 eV from the measured one and its dE/dP 7 meV per GPa, though a soft crystal's error per GPa can be many times that, and those tests say nothing of a magnet's slopes."}, "notes": ["The remaining notes are on the crystal's structure and ground state.", "r²SCAN can choose the wrong magnetic order, or give one to a crystal that really has none."], "caution": "The crystal's structure or ground state is in some doubt; see the notes after the results.", "values": {"gap_slope_with_pressure_meV_per_GPa": -67.5, "gap_slope_with_log_volume_eV": 5.09, "least_direct_gap_slope_with_log_volume_eV": 4.89, "log_moment_slope_with_log_volume": 0.12, "hydrostatic_bulk_modulus_GPa": 75.4}, "structure": {"cell": {"a": 3.788, "b": 12.413, "c": 12.843}, "sites": [["Y", "4a", 0, 0.1182, 0], ["Y", "4a", 0, 0.3612, 0.2033], ["Mn", "4a", 0, 0.3745, 0.8393], ["S", "4a", 0, 0.0125, 0.7906], ["S", "4a", 0, 0.2599, 0.3901], ["S", "4a", 0, 0.2909, 0.6505], ["S", "4a", 0, 0.462, 0.0171]], "relaxed_in": "r²SCAN", "starting_structure": "a calculated one from the Materials Project"}, "ground_state": {"method": "r²SCAN", "program": "dft", "energy_above_hull_meV_per_atom": 37, "band_gap_eV": 1.26, "magnetic_order": "antiferromagnetic"}, "notes_on_the_results": {"notes": ["With 2% less and more volume (steps of 0.02 in ln V), and the shape and atoms relaxed, in the same magnetic order, the pressure changes by +1.57 and −1.45 GPa, which is a bulk modulus of 75.4 GPa. Each 1% of volume changes a by 0.28%, b by 0.39% and c by 0.33%.", "The r²SCAN gap changes by −103 meV when squeezed and by +101 meV when stretched, so dE/d ln V is 5.09 eV and dE/dP is −67.5 meV per GPa.", "The least direct gap changes by −99 meV when squeezed and by +97 meV when stretched, so its dE/d ln V is 4.89 eV and its dE/dP is −64.9 meV per GPa.", "The integral of the spin density's size, which is 0.70 μB per atom, changes by −0.26% when squeezed and by +0.24% when stretched, so d ln m/d ln V is 0.12.", "The remaining notes are on the crystal's structure and ground state.", "Another structure of this formula, one built by analogy with a form of Lu₂MnS₄, in space group Fd-3m, lies 16 meV per atom below the crystal.", "Without a U, the gap in r²SCAN of a compound with moments on an open d shell can be several times too narrow."]}, "run_times": {"this_property": ["r²SCAN relaxation in a fixed cell, 9 runs (28 atoms, 60 k-points, spin-polarised): from 56 s (3 steps) to 1.8 min (4 steps) on 16 vCPUs (AMD EPYC), summing to 12 min.", "r²SCAN single point with band energies, 3 runs (28 atoms, 60 k-points, bands at 43 k-points, spin-polarised): 62 to 71 s each on 16 vCPUs (AMD EPYC), summing to 3.4 min.", "Together these used 4.2 vCPU-hours."]}}